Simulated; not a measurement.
{"formula": "CrOF", "space_group": "P2_1/m", "property": "orbital make-up of the electronic states", "method": {"name": "r²SCAN+U (U = 1 eV on Cr), with Löwdin's projections of the states", "program": "our DFT code", "known_error": "In our tests on eleven compounds of Cr to Ni, VASP's U, which acts on other orbitals than our DFT code's, gave the d states 1 to 9 points more of the valence edge, in one made the lowest empty state another band's, and moved the d states' centre up by up to 0.4 eV and the anion's p down by up to 0.6 in the five where those were compared, while another choice of orbitals often changes a share by 10 to 60% of itself."}, "notes": ["Our DFT code projects the states on free atoms' orbitals, made orthogonal by Löwdin's method, and our own script averages over energy, so counts and shares are approximate.", "A shell's centre is the mean energy of the middle 80% of its filled states, over all its element's atoms, and its marks are the means around their 10% and 90% points. Its count includes its share of the bonds, so a formally empty shell has one too.", "What a shell has below the lowest energy that is counted, as in the 2s bands of N, O and F, is left out, so its count can be short.", "Energies are from the valence-band top, and states are counted down to −12 eV. A shell may have gaps between its marks, so its centre is a mean and needn't be a level. Weight in a distant band can pull a mark far out, and the centre too.", "The U lowers the filled states of the shell that it acts on and raises the empty ones, so these figures depend on its size.", "The shares of the highest filled and the lowest empty state are means over any states that are degenerate with them. Those within 0.3 eV can differ, since a flatter band nearby can outweigh that state.", "The rest of the states lies in shells that aren't named, such as most elements' outer s, or in no orbital, as between the atoms. Most metals' empty p shells aren't projected on, so their neighbours' counts and shares take in part of that weight.", "The remaining notes are on the crystal's structure and ground state.", "In our tests on oxides, the gap in r²SCAN with a U missed measured ones by 0.5 eV on average, and was about as often too wide as too narrow.", "r²SCAN+U can choose the wrong magnetic order, or give one to a crystal that really has none."], "values": {"filled_shells": {"Cr 3d": {"electrons_per_atom": 4.0, "centre_eV": -2.96, "lower_mark_eV": -6.5, "upper_mark_eV": -0.7}, "O 2p": {"electrons_per_atom": 5.0, "centre_eV": -3.96, "lower_mark_eV": -6.3, "upper_mark_eV": -1.4}, "F 2p": {"electrons_per_atom": 5.6, "centre_eV": -5.87, "lower_mark_eV": -7.1, "upper_mark_eV": -3.9}}, "shares_within_0.3_eV_of_the_valence_band_top_percent": {"Cr 3d": 56, "O 2p": 38, "F 2p": 2, "the rest": 4}, "shares_within_0.3_eV_of_the_conduction_band_bottom_percent": {"Cr 3d": 77, "F 2p": 10, "O 2p": 3, "the rest": 10}, "shares_of_the_highest_filled_state_percent": {"Cr 3d": 58, "O 2p": 37, "F 2p": 2, "the rest": 4}, "shares_of_the_lowest_empty_state_percent": {"Cr 3d": 79, "F 2p": 11, "O 2p": 1, "the rest": 9}}, "structure": {"cell": {"a": 7.623, "b": 2.993, "c": 12.726, "beta": 95.82}, "sites": [["Cr", "2e", 0.119, 0.25, 0.2408], ["Cr", "2e", 0.2277, 0.25, 0.6581], ["Cr", "2e", 0.6609, 0.25, 0.5423], ["Cr", "2e", 0.8364, 0.25, 0.9699], ["O", "2e", 0.0207, 0.25, 0.7285], ["O", "2e", 0.0285, 0.25, 0.0833], ["O", "2e", 0.2572, 0.25, 0.3719], ["O", "2e", 0.4117, 0.25, 0.5611], ["F", "2e", 0.2983, 0.25, 0.9826], ["F", "2e", 0.6743, 0.25, 0.2616], ["F", "2e", 0.7262, 0.25, 0.8186], ["F", "2e", 0.8666, 0.25, 0.4367]], "relaxed_in": "r²SCAN+U (U = 1 eV on Cr)", "starting_structure": "a calculated one from the Alexandria database"}, "ground_state": {"method": "r²SCAN+U", "program": "our DFT code", "energy_above_hull_meV_per_atom": 93, "magnetic_order": "ferrimagnetic"}, "notes_on_the_results": {"notes": ["The remaining notes are on the crystal's structure and ground state.", "Another structure of this formula, one from the Materials Project in space group Pmmn, lies 58 meV per atom below the crystal."]}, "run_times": {"this_property": ["Our DFT code, r²SCAN+U single point with density of states (24 atoms, 108 k-points, 760-point k-mesh for the density of states, spin-polarised): 3.5 min on 16 vCPUs (Intel Xeon)."]}}